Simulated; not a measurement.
{"formula": "Tl2AuInBr6", "space_group": "P1", "property": "Bader charges", "method": {"name": "r²SCAN+rVV10, with Bader's analysis of the density", "program": "our DFT code", "known_error": "In our tests on over 100 crystals, our DFT code's and VASP's mean charges of an element differed by 0.01 e in the median, and by about 0.3 e at most, in perchlorates, where our DFT code's match a calculation with all the electrons."}, "notes": ["Sites are numbered by element in the order of the structure's list, and are given only where an element's atoms differ by 0.05 e or more.", "A Bader charge is not an oxidation state: in a salt it's usually smaller, and in an alloy it also counts how the atoms share the space.", "Our own script averages the atoms' charges, and gives any maximum of the density on a bond between two like atoms of a non-metal or metalloid to those atoms.", "The values leave out spin–orbit coupling.", "The remaining notes are on the crystal's structure and ground state.", "In our tests on compounds of Rh, Ir, Pd, Pt or Au with oxygen or a halogen, the gap in r²SCAN+rVV10 was typically 30 to 50% narrower than HSE06's, which may itself be too wide."], "values": {"mean_charges_e": {"Tl": 0.72, "Au": 0.18, "In": 1.5, "Br": -0.52}, "charges_of_unlike_sites_e": {"Br1": -0.56, "Br2": -0.57, "Br3": -0.41, "Br4": -0.58, "Br5": -0.41, "Br6": -0.58}, "mean_basin_volumes_Å3": {"Tl": 31.6, "Au": 25.5, "In": 15.4, "Br": 34.2}}, "structure": {"cell": {"a": 7.535, "b": 7.428, "c": 7.564, "alpha": 59.45, "beta": 60.27, "gamma": 84.68}, "sites": [["Tl", "1a", 0, 0, 0], ["Tl", "1a", 0.3957, 0.481, 0.0914], ["Au", "1a", 0.2041, 0.728, 0.7704], ["In", "1a", 0.7211, 0.2336, 0.5382], ["Br", "1a", 0.0412, 0.0502, 0.4176], ["Br", "1a", 0.3966, 0.413, 0.5723], ["Br", "1a", 0.5458, 0.9666, 0.4709], ["Br", "1a", 0.5359, -0.0435, 0.998], ["Br", "1a", 0.8709, 0.4773, 0.0318], ["Br", "1a", 0.9387, 0.5314, 0.4817]], "relaxed_in": "r²SCAN+rVV10", "starting_structure": "a calculated one from the Alexandria database"}, "ground_state": {"method": "r²SCAN+rVV10", "program": "our DFT code", "energy_above_hull_meV_per_atom": 36, "magnetic_order": "none"}, "run_times": {"this_property": ["Our DFT code, r²SCAN+rVV10 single point with Bader charges (10 atoms, 5×5×5 k-mesh): 10 s on 16 vCPUs (AMD EPYC)."]}}